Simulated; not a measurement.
{"film": "porous organosilicate glass (SiCOH) with two methyl groups to three Si", "guest": "Be", "method": "Plane-wave PAW DFT in our DFT code, at Γ, in fixed periodic cells with one added atom of the guest. Many starts were proposed by a learned potential, and r²SCAN found every structure here, with a cutoff of 330 eV, coarse grids and a held total spin. Energies are single points at those structures, with a free spin and the program's search for lower electronic states, in r²SCAN, r²SCAN+rVV10 and PBEsol at 570 eV, and in HSE06 and DD-PBE0 at 510 eV. (The cutoffs are smooth, and the program's warnings quote their upper ends, 10% higher.) Another method may prefer another site, spin or path than r²SCAN's. DD-PBE0 is PBE0 with 1/ε∞ of exact exchange, here 0.54. A full shell with a wide gap was tested for a magnetic state only in r²SCAN. There is no spin–orbit coupling, and no thermal or zero-point term. A cell's highest filled and lowest empty Kohn–Sham levels are given where they lie at the guest, shifted for its images, which can put them outside the gap.", "cells": "The film is modelled by 5 periodic cells, with no surface, which were chosen from 12 for a low energy and a wide gap. Each was built from chosen groups, with no dangling bond, by Wooten, Winer and Weaire's bond switching on our own rough springs, at a chosen 1.12 g/cm³ and around a pore about 1 nm wide, so its chemistry is assumed, and a deposited film has more defects. The learned potential PET-MAD-S 1.6 then relaxed each, with or without a brief anneal, and kept whichever of 50 or more local disturbances lowered it, and r²SCAN+rVV10 relaxed it to zero stress. This record uses 3 of them.", "check_against_measurements": "We found no measured energy of solution or charge level to check these against. Ten ions' bonds in silica, two silicate glasses and As₂Se₃ were a mean of 3.7% from those in X-ray absorption, and mostly too long, which missed our mark of 3%. The measured ions have compensating charges nearby, which these lack, and six are in a glass of another composition.", "known_errors": "Cells scatter by a median 0.14 eV, and in 10 trials another seed's first search moved the stablest energy by a mean of 0.15 eV (each about 6% of a typical one), and at worst by 0.65 eV. In cells four times as large, 9 energies at charge +1 moved by a mean of 0.02 eV (about 1%), 16 at +2 by 0.10 eV (2%), and 10 at higher charges by 0.25 eV (5%), and at worst by 0.53 eV. About a tenth of charged sites have a potential that is centred away from the guest, and can be further off. VASP's r²SCAN, at the same structures, differed from 21 energies of solution by a mean of 0.04 eV (1.5%). A search twice as hard found a site over 0.1 eV lower for 16 of 81 charges, and ended that much higher for 3. Real films have rarer and deeper sites, and other defects, than a few small cells do, and their density may differ.", "film_alone": {"atoms_in_a_cell": {"Si": 27, "C": 18, "O": 45, "H": 54}, "density_g_per_cm3": 1.29, "r²SCAN_permittivity_at_Γ_as_a_median_of_three_cells": {"static": 2.59, "optical": 1.85}, "gap_at_Γ_eV": {"r²SCAN": 6.39, "r²SCAN+rVV10": 6.26, "PBEsol": 5.65, "HSE06": 7.02, "DD-PBE0": 10.24}}, "definitions": "An energy of solution is that of moving one atom from its own crystal (hcp Be, relaxed in each semilocal method on a dense mesh), or from the vacuum, to the lowest site found in a cell. Any electrons go to or from the middle of that method's gap. A real contact sets another Fermi level, and each eV higher adds the charge × 1 eV, so a negative energy needn't mean that the metal dissolves. A charge is the whole cell's, and needn't be the guest's oxidation state. Its images are corrected by Kumagai and Oba's scheme. Charges from 0 to +2 were tried. A learned potential relaxed over 100 starts in a cell, in its voids and its bonds, and at each charge r²SCAN relaxed the lowest few and some others. The guest replaces no atom, so a slow reaction with the film could end lower. A charge has values only if r²SCAN leaves no loose electron, hole or spin in the film in at least half of the cells, though the film's own bonds may take up or give a pair of electrons. A level under 0 or over the gap lies in a band. Two of the film's atoms count as bonded up to 0.33 Å over their covalent radii's sum, unless both are Si, Ge, B or P and they share two or more N, O or C neighbours. A bond is listed as broken or made only if their distance also changes by over 0.5 Å, and a metal's contacts with metals, Si or Ge aren't listed.", "stablest_charge_at_mid-gap": {"r²SCAN": "0", "r²SCAN+rVV10": "0", "PBEsol": "0", "HSE06": "0", "DD-PBE0": "+2"}, "its_mean_energy_of_solution_eV": {"from_its_crystal": {"r²SCAN": 0.48, "r²SCAN+rVV10": 0.46, "PBEsol": 0.59}, "from_the_free_atom": {"r²SCAN": -3.32, "r²SCAN+rVV10": -3.42, "PBEsol": -3.39, "HSE06": -3.1, "DD-PBE0": -3.26}}, "mean_charge_levels_over_the_valence_edge_eV": {"r²SCAN": {"+2/0": 2.4}, "r²SCAN+rVV10": {"+2/0": 2.43}, "PBEsol": {"+2/0": 2.22}, "HSE06": {"+2/0": 3.14}, "DD-PBE0": {"+2/0": 5.23}}, "methods_agree_on": {"the_stablest_charge": false, "the_sign_from_its_crystal": true, "the_sign_from_the_free_atom": true}, "by_charge": {"0": {"mean_from_its_crystal_eV": {"r²SCAN": 0.48, "r²SCAN+rVV10": 0.46, "PBEsol": 0.59}, "mean_from_the_free_atom_eV": {"r²SCAN": -3.32, "r²SCAN+rVV10": -3.42, "PBEsol": -3.39, "HSE06": -3.1, "DD-PBE0": -3.05}, "r²SCAN_lowest_sites": {"cell 1": {"from_its_crystal_eV": 0.21, "film's_bonds_changed": {"broken": {"Si–O": 2, "C–H": 1}, "made": {"Si–C": 1, "Si–H": 1}}, "neighbours_Å": "O 1.47, O 1.49, O 1.69", "guest's_Bader_charge_e": 1.76, "cell's_moment_μB": 0, "highest_filled_level": {"over_the_film's_valence_edge_eV": 0.34, "share_on_the_guest": 0.02}, "atoms_within_3.6_Å_of_the_guest_xyz": "O 0.89 -1.15 0.19; O 0.04 1.16 -0.92; O -1.25 0.24 1.10; Si -0.70 0.15 2.70; Si -2.53 1.15 0.37; Si 1.10 1.62 -2.02; H -2.57 0.60 -1.00; O 0.57 1.14 2.75; Si 1.57 -2.58 0.31; H 3.06 0.07 0.34; O 1.72 0.31 -2.74; O -0.24 -1.36 3.00; H -1.10 3.11 0.53; O 1.80 2.86 1.20"}, "cell 2": {"from_its_crystal_eV": 0.2, "film's_bonds_changed": {"broken": {"Si–O": 2, "C–H": 1}, "made": {"Si–C": 1, "Si–H": 1}}, "neighbours_Å": "O 1.47, O 1.49, O 1.68", "guest's_Bader_charge_e": 1.76, "cell's_moment_μB": 0, "highest_filled_level": {"over_the_film's_valence_edge_eV": 0.37, "share_on_the_guest": 0.02}, "atoms_within_3.6_Å_of_the_guest_xyz": "O -0.63 0.82 1.05; O 1.19 0.13 -0.89; O -0.74 -1.48 -0.28; Si -0.20 2.00 2.03; Si -1.11 -1.80 -1.92; H 1.51 -1.58 1.86; Si -0.38 -2.74 0.79; Si 2.34 1.18 -1.27; H -0.85 0.50 -2.78; H -0.01 -1.33 2.75; C 0.58 -2.06 2.20; C -1.67 -0.21 -2.69; H -2.46 0.25 -2.10; O 1.40 1.93 2.31; H 1.20 -1.81 -2.54; O 1.92 2.67 -0.76"}, "cell 3": {"from_its_crystal_eV": 1.01, "film's_bonds_changed": {"broken": {"Si–O": 1, "C–H": 3}, "made": {"Si–C": 1, "C–H": 2}}, "neighbours_Å": "H 1.36, O 1.48, O 1.82", "guest's_Bader_charge_e": 1.73, "cell's_moment_μB": 0, "highest_filled_level": {"over_the_film's_valence_edge_eV": 1.46, "share_on_the_guest": 0.13}, "atoms_within_3.6_Å_of_the_guest_xyz": "H -0.04 -1.11 -0.79; O 0.05 1.46 -0.20; O -0.62 -0.30 1.69; O 1.82 -0.08 1.39; Si 0.73 0.16 2.59; Si -2.26 -0.41 1.85; Si 0.53 2.72 -1.05; O -2.91 0.92 1.26; O 3.20 0.40 -0.82; O -2.72 -1.69 0.99; Si 3.31 0.04 0.73; H 0.15 2.51 2.27; H -0.48 0.27 -3.39; O 1.84 2.36 -1.97"}}}, "+1": {"mean_from_its_crystal_eV": {"r²SCAN": 2.0, "r²SCAN+rVV10": 1.94, "PBEsol": 2.0}, "mean_from_the_free_atom_eV": {"r²SCAN": -1.79, "r²SCAN+rVV10": -1.94, "PBEsol": -1.98, "HSE06": -2.0, "DD-PBE0": -2.34}, "r²SCAN_lowest_sites": {"cell 1": {"from_its_crystal_eV": 2.12, "charge_correction_in_that_eV": 0.52, "film's_bonds_changed": {"broken": {"Si–O": 1}}, "neighbours_Å": "O 1.42, O 1.64, O 1.64", "guest's_Bader_charge_e": 1.76, "cell's_moment_μB": 1.0, "guest's_Hirshfeld_moment_μB": 0.01, "highest_filled_level": {"over_the_film's_valence_edge_eV": 0.64, "share_on_the_guest": 0.01}, "lowest_empty_level": {"over_the_film's_valence_edge_eV": 3.26, "share_on_the_guest": 0.01}, "atoms_within_3.6_Å_of_the_guest_xyz": "O -0.51 1.31 0.23; O 1.49 -0.66 0.15; O -0.60 -1.48 -0.36; Si 0.91 -2.22 -0.16; Si -0.78 2.89 0.38; Si 3.03 -0.17 0.76; Si -2.09 -2.31 -0.56; O 1.51 -2.75 -1.54; O 2.75 0.35 2.25; H 2.97 1.93 -0.46; H -3.33 -0.89 1.00"}, "cell 2": {"from_its_crystal_eV": 1.88, "charge_correction_in_that_eV": 0.56, "film's_bonds_changed": {"broken": {"Si–O": 1}}, "neighbours_Å": "O 1.44, O 1.62, O 1.63", "guest's_Bader_charge_e": 1.77, "cell's_moment_μB": 1.0, "guest's_Hirshfeld_moment_μB": 0.01, "highest_filled_level": {"over_the_film's_valence_edge_eV": 0.6, "share_on_the_guest": 0.01}, "lowest_empty_level": {"over_the_film's_valence_edge_eV": 3.18, "share_on_the_guest": 0.01}, "atoms_within_3.6_Å_of_the_guest_xyz": "O -1.19 0.30 -0.75; O -0.03 -0.10 1.62; O 1.49 -0.25 -0.62; O 1.35 -2.18 1.04; Si 2.15 -1.80 -0.33; Si 0.76 -1.43 2.35; Si 2.14 0.97 -1.66; Si -0.93 1.09 2.51; Si -2.33 0.90 -1.70; O -0.69 2.46 1.69; O 0.97 1.30 -2.71; H 1.78 2.84 -0.12; H -3.05 0.41 1.52; H 2.07 2.01 2.07; O 1.70 -2.75 -1.52"}, "cell 3": {"from_its_crystal_eV": 2.0, "charge_correction_in_that_eV": 0.52, "film's_bonds_changed": {"broken": {"Si–O": 1}}, "neighbours_Å": "O 1.46, O 1.72, O 1.76, O 1.77", "guest's_Bader_charge_e": 1.77, "cell's_moment_μB": 1.0, "highest_filled_level": {"over_the_film's_valence_edge_eV": 0.33, "share_on_the_guest": 0.01}, "lowest_empty_level": {"over_the_film's_valence_edge_eV": 3.18, "share_on_the_guest": 0.01}, "atoms_within_3.6_Å_of_the_guest_xyz": "O 1.19 0.17 -0.83; O -0.13 1.05 1.36; O -1.66 -0.21 -0.57; O -0.24 -1.62 0.68; Si -1.87 -1.63 0.31; Si 0.95 0.77 2.63; Si 0.98 -2.15 1.72; Si -1.50 2.08 1.48; Si 2.29 -0.40 -1.86; O 1.36 -0.79 2.53; Si -2.59 1.10 -1.03; O -1.99 2.27 -0.06; H 1.04 2.77 -0.60; O -2.75 -1.36 1.61; O 2.25 -2.59 0.84; O 2.38 -2.03 -1.74"}}}, "+2": {"mean_from_its_crystal_eV": {"r²SCAN": 2.06, "r²SCAN+rVV10": 1.86, "PBEsol": 1.81}, "mean_from_the_free_atom_eV": {"r²SCAN": -1.74, "r²SCAN+rVV10": -2.02, "PBEsol": -2.17, "HSE06": -2.35, "DD-PBE0": -3.26}, "r²SCAN_lowest_sites": {"cell 1": {"from_its_crystal_eV": 1.98, "charge_correction_in_that_eV": 2.15, "film's_bonds_changed": "none", "neighbours_Å": "O 1.64, O 1.66, O 1.66, O 1.71", "guest's_Bader_charge_e": 1.77, "cell's_moment_μB": 0, "atoms_within_3.6_Å_of_the_guest_xyz": "O -1.25 -0.92 -0.52; O 0.79 -0.69 1.28; O -0.56 1.50 0.42; O 1.36 -0.36 -0.97; Si 2.19 -0.92 0.38; Si -1.74 -0.34 -2.07; Si -0.18 -0.78 2.68; Si -2.01 2.07 -0.35; Si -0.19 2.09 2.02; Si -2.25 -1.74 0.64; O -1.51 -1.47 2.05; O -0.35 -0.38 -2.90; O -2.09 1.20 -1.72; Si 1.16 -0.92 -2.60; O -0.45 0.79 2.96; O 1.35 2.47 1.92; O 3.29 0.07 0.89; O 2.61 -2.43 0.25"}, "cell 2": {"from_its_crystal_eV": 2.05, "charge_correction_in_that_eV": 2.06, "film's_bonds_changed": "none", "neighbours_Å": "O 1.66, O 1.68, O 1.72, O 1.72", "guest's_Bader_charge_e": 1.77, "cell's_moment_μB": 0, "atoms_within_3.6_Å_of_the_guest_xyz": "O 1.07 1.20 -0.39; O -0.51 -0.16 1.59; O -1.05 -0.16 -1.35; O 1.30 -1.11 -0.24; Si 2.31 0.11 -0.80; Si 0.72 -2.70 -0.18; Si -1.01 -1.78 2.05; Si -1.76 1.26 -2.02; Si 0.72 2.72 -1.04; O 0.06 -2.74 1.29; O -0.44 -2.71 -1.29; Si -0.32 1.04 2.84; Si -1.42 -1.71 -2.10; O -0.70 2.44 -1.73; O -0.43 2.44 2.04; O -2.46 -1.92 1.38"}, "cell 3": {"from_its_crystal_eV": 2.14, "charge_correction_in_that_eV": 2.04, "film's_bonds_changed": "none", "neighbours_Å": "O 1.58, O 1.58, O 1.58", "guest's_Bader_charge_e": 1.77, "cell's_moment_μB": 0, "atoms_within_3.6_Å_of_the_guest_xyz": "O 1.53 -0.11 0.39; O -1.10 -0.60 0.97; O -0.49 0.67 -1.35; Si -2.23 0.66 1.37; Si 0.78 0.87 -2.53; O -1.16 1.80 1.82; Si 1.95 -1.21 1.70; O 0.72 -2.27 1.60; Si -0.87 -2.07 1.82; Si 2.73 0.97 -0.32; O 1.90 1.57 -1.58; Si -2.12 1.33 -1.55; O -2.79 1.01 -0.10; H 1.61 -1.45 -2.34; C 1.29 -0.78 -3.14; H 1.05 0.31 3.41"}}}}, "doubts": ["Some of these results are doubtful; see the notes after them."], "notes_on_the_results": {"doubts": ["No lower charge than the stablest was tried."]}, "run_times": ["the guest's starting places, by geometry alone, 3 runs: 26 to 29 s each on 4 vCPUs (Intel Xeon).", "relaxations with a learned potential, and not DFT, 18 runs (145 atoms): 6 to 37 s each on one shared H100.", "relaxations at each charge, in r²SCAN at the searches' cutoff, in our DFT code, 3 runs (145 atoms): 1,521 to 2,123 s each on 8 vCPUs (Intel Xeon).", "single points in r²SCAN, then r²SCAN+rVV10, then PBEsol, with the search for lower states, in our DFT code, 12 runs (144 to 145 atoms): 53 to 324 s each on 8 vCPUs (AMD EPYC, AMD EPYC 9755, Intel Xeon 6975P-C).", "single points in HSE06, then DD-PBE0, with the search for lower states, in our DFT code, 3 runs (144 atoms): 16 to 21 s each on one H200.", "relaxations at each charge, in r²SCAN at the searches' cutoff, in our DFT code, 3 runs (145 atoms): 58 to 309 s each on 4 vCPUs (AMD EPYC 9755).", "single points in HSE06, then DD-PBE0, with the search for lower states, in our DFT code, 9 runs (145 atoms): 17 to 28 s each on one H100.", "relaxations of the film with the guest taken out, in r²SCAN at the searches' cutoff, in our DFT code, 3 runs (144 atoms): 416 to 642 s each on 4 vCPUs (AMD EPYC 9755).", "single points in r²SCAN, with the search for lower states, in our DFT code, 3 runs (144 atoms): 69 to 150 s each on 8 vCPUs (AMD EPYC 9755, Intel Xeon 6975P-C).", "the free atom in r²SCAN, in our DFT code (1 atoms): 161 s on 8 vCPUs (AMD EPYC).", "the free atom in r²SCAN+rVV10, in our DFT code (1 atoms): 165 s on 8 vCPUs (AMD EPYC).", "the free atom in PBEsol, in our DFT code (1 atoms): 28 s on 8 vCPUs (AMD EPYC).", "the free atom in HSE06, in our DFT code (1 atoms): 61 s on 8 vCPUs (AMD EPYC).", "the free atom in DD-PBE0, in our DFT code (1 atoms): 41 s on 8 vCPUs (AMD EPYC).", "the guest's own crystal, relaxed in r²SCAN, in our DFT code (2 atoms): 19 s on 8 vCPUs (AMD EPYC).", "the guest's own crystal, relaxed in r²SCAN+rVV10, in our DFT code (2 atoms): 23 s on 8 vCPUs (AMD EPYC).", "the guest's own crystal, relaxed in PBEsol, in our DFT code (2 atoms): 16 s on 8 vCPUs (AMD EPYC)."]}